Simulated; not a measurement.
{"title": "The resistivity that dilute Pd adds to Au", "method": "Plane-wave PAW DFT in our DFT code, at 570 eV with a Fermi–Dirac smearing of 0.1 eV. In a small cell of 64 sites, r²SCAN relaxed each defect from one or more shaken starts with no symmetry, and the lowest end was searched for lower electronic and magnetic states in each functional but LAK, which is run without spin, and only where r²SCAN finds no moment. A moment that gains under 0.01 eV is dropped. That form, and up to two within 0.2 eV of it, were then relaxed with their symmetry held in a large cell of 216 sites at the crystal's own lattice, which chose between them. The resistivity is that of a lone defect in the infinite metal, to all orders in the large cell's self-consistent potential (on 4×4×4 k-points), and is averaged over its equivalent sites and orientations. One at.% is one defect for each 100 of the crystal's atoms. PBEsol, RPBE and LAK take the same structure, scaled to their own volume of the crystal. It's the cold, dilute limit, with no phonons, clusters or Kondo effect, and with no spin–orbit coupling unless that is named.", "our tests": "In our r²SCAN tests on about ten symmetric defects in six good metals, a denser mesh or a smearing of 0.04 eV changed the resistivity by at most 2%, and a cell of half the size by at most 4% (or 5% for one very weak scatterer). On 28 impurities' places, about twice as many fresh starts of the same kinds found nothing lower by more than about 0.01 eV, but other kinds of start often did. The functionals' spread is no bound on the error. Where H, B, C, N, O, F, P, S, Cl or Ar stands for a host atom, it was also searched from farther off that site. That found a lower form or pair at about one site in five, as their records say. Other guests had that search only in a few roomy hosts. About 600 of the searched sites also had a wider search in VASP, which led to a still lower form or pair at about 4% of them, so some of the rest probably have one too.", "lab check": "This method passed its lab check on elemental metals. The main method differed from the measured residual resistivities of 67 solutes and vacancies, in 12 elemental metals, by 30% on average, where our limit for passing is 35%. The 6 vacancies were off by a factor of 1.6 on average (5 too high), and the 12 solutes in cobalt by a factor of 1.6 on average (11 too low). The worst was a magnetic solute, too low by a factor of 4.9 in r²SCAN, but within a quarter in three other functionals. The main method differed from 6 less certain values, among them Ru's only two, by a factor of 2.3 on average. We found no measurement for Rh, Ir or a compound.", "host": {"formula": "Au", "structure": "fcc", "space group": "Fm-3m (225)", "a, b and c in r²SCAN, Å": [4.124, 4.124, 4.124]}, "defects": [{"defect": "Pd on the Au site", "the added resistivity in the dilute limit, in µΩ·cm per at.%, as a mean over directions": {"r²SCAN": 0.377, "PBEsol": 0.34, "RPBE": 0.404, "LAK": 0.509}, "the methods' range, as % of their mean": 41, "that resistivity from the small cell, in r²SCAN": {"relaxed": 0.364, "with the host's atoms left on their sites": 0.42, "relaxed, with spin–orbit coupling": 0.367}, "the relaxed defect, in r²SCAN": {"nearest atoms' distances from it, Å (and those of their sites in the perfect crystal)": ["12 Au at 2.89 (2.92)"], "largest move of a host atom, Å": 0.02, "swelling of the crystal at a fixed number of sites, Å³, from the stress": -3.0, "Bader charge, e": 0.08}, "search": {"starts": 1}}], "series": ["The resistivity of Pd in place of an atom in conductors for wiring", "The resistivity of foreign atoms on the Au site of Au"], "structures, in r²SCAN": {"crystal": {"primitive vectors, Å": [[0.0, 2.0622, 2.0622], [2.0622, 0.0, 2.0622], [2.0622, 2.0622, 0.0]], "atoms, Å": ["Au 0 0 0"], "supercell, in primitive vectors": [[6, 0, 0], [0, 6, 0], [0, 0, 6]]}, "Pd on the Au site": {"place in the crystal, Å": [0.0, 0.0, 0.0], "nearest atoms, from there": ["Pd 0 0 0", "Au 2.045 2.045 0", "Au -2.045 -2.045 0", "Au 2.045 0 2.045", "Au 0 -2.045 2.045", "Au -2.045 0 -2.045", "Au 0 2.045 -2.045", "Au 0 2.045 2.045", "Au -2.045 0 2.045", "Au -2.045 2.045 0", "Au 0 -2.045 -2.045", "Au 2.045 0 -2.045", "Au 2.045 -2.045 0", "Au 0 0 4.124", "Au 0 4.124 0", "Au -4.124 0 0", "Au 4.124 0 0", "Au 0 -4.124 0", "Au 0 0 -4.124"]}}, "run_times": ["r²SCAN relaxation of the perfect crystal in our DFT code (1 atoms): 6 s on 8 vCPUs (AMD EPYC).", "r²SCAN relaxations from several starts, without symmetry, in our DFT code (64 atoms): 394 s on 16 vCPUs (AMD EPYC).", "r²SCAN search for lower electronic states in our DFT code (64 atoms): 375 s on 16 vCPUs (AMD EPYC).", "PBEsol stresses of the perfect crystal, for its volume, in our DFT code (1 atoms): 8 s on 8 vCPUs (AMD EPYC).", "PBEsol search for lower electronic states in our DFT code (64 atoms): 155 s on 16 vCPUs (AMD EPYC).", "RPBE stresses of the perfect crystal, for its volume, in our DFT code (1 atoms): 7 s on 8 vCPUs (AMD EPYC).", "RPBE search for lower electronic states in our DFT code (64 atoms): 156 s on 16 vCPUs (AMD EPYC).", "r²SCAN relaxation in our DFT code (216 atoms): 86 s on 16 vCPUs (AMD EPYC).", "r²SCAN residual resistivity in our DFT code, in which at least one calculation stopped for want of memory: 278 s on 16 vCPUs (AMD EPYC).", "r²SCAN residual resistivity in our DFT code (216 atoms): 27 s on one H200.", "PBEsol residual resistivity in our DFT code (216 atoms): 276 s on 16 vCPUs (AMD EPYC).", "RPBE residual resistivity in our DFT code (216 atoms): 279 s on 16 vCPUs (AMD EPYC).", "LAK stresses of the perfect crystal, for its volume, in our DFT code (1 atoms): 8 s on 8 vCPUs (AMD EPYC).", "LAK residual resistivity in our DFT code, in which at least one calculation stopped for want of memory: 195 s on 16 vCPUs (AMD EPYC).", "LAK residual resistivity in our DFT code (216 atoms): 28 s on one H200.", "r²SCAN residual resistivity in our DFT code, 2 runs (64 atoms): 35 to 46 s each on 16 vCPUs (AMD EPYC).", "r²SCAN+SOC residual resistivity in our DFT code (64 atoms): 214 s on 16 vCPUs (AMD EPYC).", "r²SCAN single point on the perfect supercell in our DFT code, 2 runs (64 to 216 atoms): 9 to 58 s each on 16 vCPUs (AMD EPYC).", "PBEsol single point on the perfect supercell in our DFT code (216 atoms): 45 s on 16 vCPUs (AMD EPYC).", "RPBE single point on the perfect supercell in our DFT code (216 atoms): 45 s on 16 vCPUs (AMD EPYC).", "r²SCAN stresses of the perfect crystal, for its volume, in our DFT code (1 atoms): 6 s on 8 vCPUs (AMD EPYC)."]}